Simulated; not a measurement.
{"formula": "PbSe2", "space_group": "I4/mcm", "property": "relaxed structure and formation energy", "method": {"name": "r²SCAN+rVV10", "program": "dft", "known_error": "On compounds with a large volume per atom in our tests, it missed measured formation enthalpies by 0.06 eV per atom and volumes by 1.7% on average. Its competing phases and elements may have used one too. Put on one zero, their energies agreed within 0.13 meV per atom in nine of ten, but about one magnetic run in fifty ended in another state."}, "notes": ["A learned potential took the relaxation's first steps, and DFT finished it. No distortion of lower symmetry was looked for, except any that an order of spins or orbitals brings, so the crystal may be unstable against one.", "The values with spin–orbit coupling rest on a further run, with no atom moved. All the others leave it out. In our tests on four compounds of Pb, formation energies lay 0.12 eV per atom below measured enthalpies on average without the coupling, and 0.03 below with it.", "The hull is built from a list of measured and predicted phases of these elements, in the same method. Most of those were relaxed by a learned potential and then loosely by DFT, which in a few left the potential's cell as it was.", "Without spin–orbit coupling, which lowers free atoms of Tl, Pb, Bi and Po, the cohesive energy is too high.", "The formation energy is relative to fcc Pb and trigonal Se.", "Our list of phases has no other structure of this formula, so none was compared."], "caution": "Some of these results are doubtful; see the notes after them.", "values": {"formation_energy_eV_per_atom": -0.416, "energy_above_hull_meV_per_atom": 30, "cohesive_energy_eV_per_atom": 3.25, "band_gap_eV": 0.0, "states_at_fermi_level_per_eV_per_atom": 0.012, "unenhanced_sommerfeld_coefficient_mJ_per_K2_per_mol_of_atoms": 0.03, "density_g_per_cm3": 7.56, "volume_Å3_per_atom": 26.75, "magnetic_order": "none", "formation_energy_with_spin_orbit_eV_per_atom": -0.344, "band_gap_with_spin_orbit_eV": 0.0, "states_at_fermi_level_with_spin_orbit_per_eV_per_atom": 0.02, "dimensions_of_bonding": 3, "is_polar": false, "nearest_neighbours_Å": {"Se–Se": 2.37, "Pb–Se": 3.18}, "neighbours": {"Pb": "8 Se at 3.18 Å [PbSe₈ square antiprism]", "Se": "1 Se at 2.37 Å and 4 Pb at 3.18 Å"}, "shortest_distances_of_other_pairs_Å": {"Pb–Pb": 3.86}, "lowest_mixture_of_other_formulas": [{"formula": "PbSe", "space_group": "Fm-3m", "share_of_atoms": 0.667, "formation_energy_eV_per_atom": -0.669, "structure_is_from": "the Materials Project"}, {"formula": "Se", "share_of_atoms": 0.333}], "energy_above_that_mixture_meV_per_atom": 30}, "structure": {"cell": {"a": 6.445, "c": 7.728}, "sites": [["Pb", "4a", 0, 0, 0.25], ["Se", "8h", 0.1303, 0.6303, 0]], "relaxed_in": "r²SCAN+rVV10", "before_relaxation": {"source": "a calculated one from the Materials Project", "space_group": "I4/mcm", "cell": {"a": 6.477, "c": 7.804}, "sites": [["Pb", "4a", 0, 0, 0.25], ["Se", "8h", 0.1298, 0.6298, 0]]}}, "notes_on_the_results": {"notes": ["The states at the Fermi level are averaged over about 0.1 eV. The mesh of k-points doesn't resolve so few, so they and the Sommerfeld coefficient are only rough.", "Through its 8 Se, Pb shares faces with 2 Pb, edges with 4 Pb, and corners with 8 Pb.", "The relaxed crystal is itself among the listed phases, one from the Materials Project, and the Materials Project or the COD lists a sample in its space group.", "No moments survive from a start with parallel spins.", "It has no gap, as the valence and conduction bands overlap, by at least 0.07 eV.", "With spin–orbit coupling it has no gap, as the valence and conduction bands overlap by at least 0.25 eV. Without it there is none, as they overlap by at least 0.07 eV. The two overlaps come from different k-points, so a change in them needn't all be the coupling's.", "Its bands, in r²SCAN+rVV10, touch or overlap only slightly, and that functional can close a real gap."]}, "run_times": {"relaxation_and_ground_state": ["r²SCAN+rVV10 single point (6 atoms, 75 k-points, spin-polarised): 8 s on 4 vCPUs (AMD EPYC).", "r²SCAN+rVV10 relaxation, 2 runs (6 atoms): 10 s (5×5×5 k-mesh, 6 steps) and 15 s (256 k-points, 4 steps) on 4 vCPUs (AMD EPYC).", "r²SCAN+rVV10 relaxation (6 atoms, 576 k-points, 5 steps): 9 s on 16 vCPUs (AMD EPYC).", "r²SCAN+rVV10 single point with band energies, 3 runs (6 atoms, 128 k-points): from 7 s (bands at 19 k-points) to 12 s (bands at 95 k-points) on 4 vCPUs (AMD EPYC), summing to 27 s.", "r²SCAN+rVV10 single point with band energies (6 atoms, 128 k-points, bands at 427 k-points): 10 s on 16 vCPUs (AMD EPYC).", "r²SCAN+rVV10 single point with density of states (6 atoms, 5×5×5 k-mesh, 10×10×10 k-mesh for the density of states): 11 s on 4 vCPUs (AMD EPYC).", "r²SCAN+rVV10+SOC single point with density of states (6 atoms, 5×5×5 k-mesh, 10×10×10 k-mesh for the density of states): 14 s on 16 vCPUs (AMD EPYC).", "r²SCAN+rVV10+SOC single point with band energies (6 atoms, 5×5×5 k-mesh, bands at 10 k-points): 7 s on 16 vCPUs (AMD EPYC).", "Together these used 15 vCPU-minutes."]}}